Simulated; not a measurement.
{"formula": "WOF4", "space_group": "P-1", "property": "relaxed structure and ground state", "method": {"name": "PBE+U (U = 6.2 eV on W)", "program": "dft", "in_general": "The crystal is relaxed with density functional theory in a plane-wave PAW code, using PBE+U, with spin. That is PBE, a GGA functional, with Dudarev's U of 2.4 eV on V, 2.8 eV on Cr, 3.9 eV on Mn, 3.5 eV on Fe, 3.32 eV on Co, 6.2 eV on Ni, 4.38 eV on Mo and 6.2 eV on W. DFT starts from a learned potential's guess (PET-MAD or PET-OMat) where that lies near the starting structure, and from the starting structure too where the guess goes far. A few collinear magnetic orders are tried wherever a moment survives, and the relaxation keeps the starting symmetry unless such an order, or an order of the orbitals, lowers it. All this is at 0 K, for perfectly ordered crystals, without zero-point energy, spin–orbit coupling or long-range dispersion forces. Each U acts on the metal's d orbitals, made orthogonal to its neighbours' orbitals. The values are those that Wang et al. use (2021, Sci. Rep. 11, 15496), but we refitted V's, Cr's and Fe's to measured enthalpies, since theirs act on other orbitals and are too strong on these. With a U the d electrons can settle in several states. So where a magnetic ion's electrons have a choice of orbitals, or a magnet has little or no gap, the DFT code searches for the lowest state within the cell. Where its orbitals have less symmetry than the crystal, the atoms are free to follow.", "caveats": ["The reference energies of O₂, F₂, Cl₂ and each metal with a U, and most values of U, were fitted to measured formation enthalpies, which may have included this crystal's.", "The real crystal has rings of four W joined through F, with O and F mixed on outer sites. This is an ordered model of it, in P-1."]}, "caution": "Some of these results are doubtful; see the notes after them.", "values": {"volume_Å3_per_atom": 20.12, "density_g_per_cm3": 3.79, "formation_energy_eV_per_atom": -2.805, "band_gap_eV": 5.19, "least_direct_gap_eV": 5.19, "magnetic_order": "none"}, "structure": {"cell": {"a": 5.874, "b": 9.314, "c": 9.423, "alpha": 110.38, "beta": 91.45, "gamma": 90.81}, "sites": [["W", "2i", 0.0195, 0.1809, 0.2825], ["W", "2i", 0.2386, 0.7299, 0.264], ["O", "2i", 0.1265, 0.1581, 0.1117], ["O", "2i", 0.3423, 0.5564, 0.2453], ["F", "2i", 0.0672, 0.3156, 0.7947], ["F", "2i", 0.0876, 0.6212, 0.6607], ["F", "2i", 0.1318, 0.7916, 0.4695], ["F", "2i", 0.0855, 0.9824, 0.2966], ["F", "2i", 0.2711, 0.2526, 0.414], ["F", "2i", 0.2774, 0.896, 0.7662], ["F", "2i", 0.2945, 0.742, 0.0755], ["F", "2i", 0.5149, 0.1378, 0.6523]], "relaxed_in": "PBE+U (U = 6.2 eV on W)", "starting_structure": "a guess, made by exchanging O and F in an entry of the Crystallography Open Database", "before_relaxation": {"space_group": "P-1", "cell": {"a": 5.15, "b": 8.676, "c": 8.676, "alpha": 112.42, "beta": 93, "gamma": 93}, "sites": [["W", "2i", 0, 0.2059, 0.2941], ["W", "2i", 0.2649, 0.7368, 0.2368], ["O", "2i", 0.1081, 0.1684, 0.1078], ["O", "2i", 0.3448, 0.5554, 0.228], ["F", "2i", 0.0782, 0.3331, 0.8331], ["F", "2i", 0.1081, 0.6078, 0.6684], ["F", "2i", 0.1285, 0.7816, 0.4734], ["F", "2i", 0.1285, 0.9734, 0.2816], ["F", "2i", 0.3103, 0.2844, 0.4224], ["F", "2i", 0.3103, 0.9224, 0.7844], ["F", "2i", 0.3448, 0.728, 0.0554], ["F", "2i", 0.4419, 0.1355, 0.6355]]}}, "notes_on_the_results": {"notes": ["Relaxed WOF₄: space group P-1, 24 atoms in the primitive cell, 20.12 Å³ per atom, 3.79 g/cm³", "Neighbours: W1 and W2 have 1 O at 1.69 Å and 5 F (4 at 1.86 to 1.94 and 1 at 2.45 Å) [WOF₅ octahedron, uneven bonds, angles 77 to 103°]. O1 and O2 have 1 W at 1.69 Å. F1, F2, F5, F6, F7 and F8 have 1 W at 1.86 to 1.87 Å. F3 and F4 have 2 W (1 at 1.94 and 1 at 2.45 Å) (165 to 169° apart).", "The strongest bonds, judged by their lengths, form separate W₄O₄F₁₆ groups, and the shortest contact between those is F–F at 3.11 Å.", "DFT ends in this structure both from the starting structure and from a learned potential's guess.", "Formation energy: −2.805 eV per atom, from W's fitted energy, O₂'s fitted energy and F₂'s fitted energy.", "Magnetism: no moments survive from a start with parallel spins.", "Occupations of the d shells' natural orbitals, out of 1 for each spin, with U = 6.2 eV on W: W1, 0.39, 0.37, 0.36, 0.31, 0.24 in both spins; W2, 0.39, 0.37, 0.36, 0.31, 0.24 in both spins.", "Band gap (PBE+U): 5.19 eV, direct, at the zone-boundary point k = (0.5, 0, 0). The conduction bands are as low at a point near k = (0.28, 0.14, 0.19), to within 0.01 eV. Here k is in the reciprocal axes of the conventional cell."], "on_the_method": {"caveats": ["Its layers, chains or molecules are all but unbound in this functional, so its volume probably depends on where the relaxation stopped."]}}, "run_times": {"this_calculation": ["The learned potential PET-MAD, first guess at the structure, which DFT may not use (24 atoms): 15 s on 4 vCPUs (AMD EPYC).", "PBE+U single point, 2 runs (24 atoms, 36 k-points, spin-polarised): 6 s each on 16 vCPUs (AMD EPYC).", "PBE+U relaxation, 6 runs (24 atoms): from 6 s (24 k-points, 2 steps) to 61 s (24 k-points, 13 steps) on 16 vCPUs, summing to 2.0 min.", "PBE+U single point with band energies, 2 runs (24 atoms, 84 k-points): 12 s (bands at 52 k-points) and 25 s (bands at 108 k-points) on 16 vCPUs (AMD EPYC).", "Together these used 46 vCPU-minutes."]}}